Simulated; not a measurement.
{"material": "amorphous Nb₀.₅Sc₀.₅O₁.₂₂N₀.₅₂ on GaN", "family": "amorphous insulators on GaN and silicon carbide", "design": {"channel": "GaN", "host": "Sc", "guest": "Nb", "share": 0.5, "nitrogen": 0.3}, "what": "one periodic stack of amorphous Nb₀.₅Sc₀.₅O₁.₂₂N₀.₅₂ and GaN(0001), with two interfaces", "formula": "Ga120Nb21Sc21H18N144O57", "method": "Quenched from the melt with the learned potential PET-MAD, and partly relaxed in r²SCAN with the channel's inner planes held. The barriers use this stack's line-up, HSE06 edges for the channel, and dielectric-dependent PBE0 edges for the vibrating glass. The channel is two mirrored halves, whose backs are capped with hydrogen and face each other across a gap.", "check_against_measurements": {"summary": "Barriers for holes were compared with 18 photoemission values from three groups, mostly of simple oxides on GaN. A change of insulator within one group's values was 0.63 eV off, against 1.03 eV for predicting no change, but among the metal oxides alone it was hardly better than predicting no change. Barriers for electrons failed the same check (1.6 eV off, no better than no change), and oxynitrides, the interface's own dipole and the other properties are unchecked.", "properties": {"barrier for holes": {"bar": "missed, with an error in a change of 0.63 eV, where 0.5 was allowed and predicting no change gives 1.03", "least_change_taken_as_resolved": "0.65 eV"}}, "failed": {"barrier for electrons": "an error in a change of 1.63 eV, against a bar of 0.50 and 1.60 for predicting no change"}}, "caveats": ["The hybrid's gaps of these glasses can miss those of real films by about 2 eV either way. Silica's is 9.9 eV against a measured 8.9 (Afanas'ev and Stesmans, 2000), and MgO's barriers on GaN are 2.3 eV for holes and 0.1 for electrons, against a measured 1.2 and 2.8 (Supardan and colleagues, 2019)."], "caution": "Some of these results are doubtful; see the notes after them.", "quench_ps": 13.8, "barriers_ev": {"electrons": 0.712, "holes": -0.205}, "r2scan_gap_at_one_k_point_ev": 1.768, "largest_force_left_ev_angstrom": 0.648, "structure_from_learned_potential": {"lattice_angstrom": [[9.567, 5.524, 0.0], [-9.567, 5.524, 0.0], [0.0, 0.0, 47.107]], "sites_fractional": [["Ga", 0.9996, 0.5058, 0.5967], ["Ga", 0.1701, 0.8386, 0.5941], ["Ga", 0.9994, 0.0023, 0.5942], ["Ga", 0.1665, 0.3399, 0.5947], ["Ga", 0.3334, 0.6694, 0.5958], ["Ga", 0.3319, 0.1705, 0.5951], ["Ga", 0.5033, 0.504, 0.5974], ["Ga", 0.6664, 0.8373, 0.5958], ["Ga", 0.5009, 0.0073, 0.5966], ["Ga", 0.6662, 0.3394, 0.5955], ["Ga", 0.8344, 0.6718, 0.5942], ["Ga", 0.8321, 0.1709, 0.5945], ["N", 0.1678, 0.6696, 0.5821], ["N", 0.3358, 0.0066, 0.5814], ["N", 0.1654, 0.1715, 0.5819], ["N", 0.3371, 0.5037, 0.5826], ["N", 0.4997, 0.8385, 0.5832], ["N", 0.4988, 0.3374, 0.5824], ["N", 0.666, 0.6702, 0.5822], ["N", 0.8323, 0.0029, 0.5816], ["N", 0.6662, 0.1728, 0.5817], ["N", 0.8327, 0.5044, 0.582], ["N", 0.001, 0.8365, 0.5808], ["N", 0.9999, 0.3387, 0.5823], ["Ga", 0.1667, 0.6666, 0.5406], ["Ga", 0.3341, 0.0011, 0.5403], ["Ga", 0.1667, 0.1672, 0.5404], ["Ga", 0.3346, 0.5006, 0.5408], ["Ga", 0.5, 0.8343, 0.5411], ["Ga", 0.5, 0.3342, 0.5407], ["Ga", 0.6662, 0.6668, 0.5406], ["Ga", 0.833, 0.0, 0.5403], ["Ga", 0.6661, 0.1673, 0.5405], ["Ga", 0.8334, 0.5003, 0.5405], ["Ga", 0.0001, 0.8336, 0.5399], ["Ga", 1.0, 0.3342, 0.5406], ["N", 0.0, 0.5, 0.5269], ["N", 0.1667, 0.8333, 0.5269], ["N", 0.0, 0.0, 0.5269], ["N", 0.1667, 0.3333, 0.5269], ["N", 0.3333, 0.6667, 0.5269], ["N", 0.3333, 0.1667, 0.5269], ["N", 0.5, 0.5, 0.5269], ["N", 0.6667, 0.8333, 0.5269], ["N", 0.5, 0.0, 0.5269], ["N", 0.6667, 0.3333, 0.5269], ["N", 0.8333, 0.6667, 0.5269], ["N", 0.8333, 0.1667, 0.5269], ["Ga", 0.0, 0.5, 0.4853], ["Ga", 0.1667, 0.8333, 0.4853], ["Ga", 0.0, 0.0, 0.4853], ["Ga", 0.1667, 0.3333, 0.4853], ["Ga", 0.3333, 0.6667, 0.4853], ["Ga", 0.3333, 0.1667, 0.4853], ["Ga", 0.5, 0.5, 0.4853], ["Ga", 0.6667, 0.8333, 0.4853], ["Ga", 0.5, 0.0, 0.4853], ["Ga", 0.6667, 0.3333, 0.4853], ["Ga", 0.8333, 0.6667, 0.4853], ["Ga", 0.8333, 0.1667, 0.4853], ["N", 0.1667, 0.6667, 0.4718], ["N", 0.3333, 1.0, 0.4718], ["N", 0.1667, 0.1667, 0.4718], ["N", 0.3333, 0.5, 0.4718], ["N", 0.5, 0.8333, 0.4718], ["N", 0.5, 0.3333, 0.4718], ["N", 0.6667, 0.6667, 0.4718], ["N", 0.8333, 1.0, 0.4718], ["N", 0.6667, 0.1667, 0.4718], ["N", 0.8333, 0.5, 0.4718], ["N", 0.0, 0.8333, 0.4718], ["N", 1.0, 0.3333, 0.4718], ["Ga", 0.1667, 0.6667, 0.4302], ["Ga", 0.3333, 1.0, 0.4302], ["Ga", 0.1667, 0.1667, 0.4302], ["Ga", 0.3333, 0.5, 0.4302], ["Ga", 0.5, 0.8333, 0.4302], ["Ga", 0.5, 0.3333, 0.4302], ["Ga", 0.6667, 0.6667, 0.4302], ["Ga", 0.8333, 1.0, 0.4302], ["Ga", 0.6667, 0.1667, 0.4302], ["Ga", 0.8333, 0.5, 0.4302], ["Ga", 0.0, 0.8333, 0.4302], ["Ga", 1.0, 0.3333, 0.4302], ["N", 0.0, 0.5, 0.4166], ["N", 0.1667, 0.8333, 0.4166], ["N", 0.0, 0.0, 0.4166], ["N", 0.1667, 0.3333, 0.4166], ["N", 0.3333, 0.6667, 0.4166], ["N", 0.3333, 0.1667, 0.4166], ["N", 0.5, 0.5, 0.4166], ["N", 0.6667, 0.8333, 0.4166], ["N", 0.5, 0.0, 0.4166], ["N", 0.6667, 0.3333, 0.4166], ["N", 0.8333, 0.6667, 0.4166], ["N", 0.8333, 0.1667, 0.4166], ["Ga", 0.0, 0.5, 0.3751], ["Ga", 0.1667, 0.8333, 0.3751], ["Ga", 0.0, 0.0, 0.3751], ["Ga", 0.1667, 0.3333, 0.3751], ["Ga", 0.3333, 0.6667, 0.3751], ["Ga", 0.3333, 0.1667, 0.3751], ["Ga", 0.5, 0.5, 0.3751], ["Ga", 0.6667, 0.8333, 0.3751], ["Ga", 0.5, 0.0, 0.3751], ["Ga", 0.6667, 0.3333, 0.3751], ["Ga", 0.8333, 0.6667, 0.3751], ["Ga", 0.8333, 0.1667, 0.3751], ["N", 0.1667, 0.6667, 0.3615], ["N", 0.3333, 1.0, 0.3615], ["N", 0.1667, 0.1667, 0.3615], ["N", 0.3333, 0.5, 0.3615], ["N", 0.5, 0.8333, 0.3615], ["N", 0.5, 0.3333, 0.3615], ["N", 0.6667, 0.6667, 0.3615], ["N", 0.8333, 1.0, 0.3615], ["N", 0.6667, 0.1667, 0.3615], ["N", 0.8333, 0.5, 0.3615], ["N", 0.0, 0.8333, 0.3615], ["N", 1.0, 0.3333, 0.3615], ["H", 0.3333, 1.0, 0.3398], ["H", 0.1667, 0.1667, 0.3398], ["H", 0.3333, 0.5, 0.3398], ["H", 0.5, 0.8333, 0.3398], ["H", 0.6667, 0.6667, 0.3398], ["H", 0.6667, 0.1667, 0.3398], ["H", 0.8333, 0.5, 0.3398], ["H", 0.0, 0.8333, 0.3398], ["H", 1.0, 0.3333, 0.3398], ["Ga", 0.9946, 0.4967, 0.998], ["Ga", 0.1635, 0.8303, 0.0002], ["Ga", 0.0001, 0.0021, 0.9999], ["Ga", 0.1655, 0.3371, 0.9955], ["Ga", 0.3267, 0.6611, 0.9979], ["Ga", 0.3309, 0.1679, 0.0003], ["Ga", 0.4994, 0.4958, 0.9998], ["Ga", 0.6672, 0.835, 0.002], ["Ga", 0.5003, 0.0012, 0.0081], ["Ga", 0.6672, 0.3353, 0.003], ["Ga", 0.8321, 0.666, 0.0028], ["Ga", 0.8332, 0.1685, 0.9968], ["N", 0.1621, 0.6635, 0.0129], ["N", 0.3311, 0.9993, 0.0133], ["N", 0.1656, 0.1701, 0.013], ["N", 0.3342, 0.5002, 0.0123], ["N", 0.4956, 0.8303, 0.013], ["N", 0.4978, 0.3312, 0.0146], ["N", 0.6625, 0.6657, 0.0143], ["N", 0.8329, 0.003, 0.0131], ["N", 0.6685, 0.1664, 0.0144], ["N", 0.8342, 0.5006, 0.0147], ["N", 0.0013, 0.8358, 0.0145], ["N", 0.9976, 0.3321, 0.0122], ["Ga", 0.1655, 0.6654, 0.0545], ["Ga", 0.3309, 0.0, 0.056], ["Ga", 0.1661, 0.1682, 0.0544], ["Ga", 0.3327, 0.4991, 0.0541], ["Ga", 0.4988, 0.8303, 0.0558], ["Ga", 0.4994, 0.3335, 0.0556], ["Ga", 0.6657, 0.6657, 0.0556], ["Ga", 0.8343, 0.0016, 0.0548], ["Ga", 0.6698, 0.1684, 0.0562], ["Ga", 0.8351, 0.5006, 0.0557], ["Ga", 0.0004, 0.8344, 0.0555], ["Ga", 0.0004, 0.3333, 0.0538], ["N", 0.0, 0.5, 0.0687], ["N", 0.1667, 0.8333, 0.0687], ["N", 0.0, 0.0, 0.0687], ["N", 0.1667, 0.3333, 0.0687], ["N", 0.3333, 0.6667, 0.0687], ["N", 0.3333, 0.1667, 0.0687], ["N", 0.5, 0.5, 0.0687], ["N", 0.6667, 0.8333, 0.0687], ["N", 0.5, 0.0, 0.0687], ["N", 0.6667, 0.3333, 0.0687], ["N", 0.8333, 0.6667, 0.0687], ["N", 0.8333, 0.1667, 0.0687], ["Ga", 0.0, 0.5, 0.1103], ["Ga", 0.1667, 0.8333, 0.1103], ["Ga", 0.0, 0.0, 0.1103], ["Ga", 0.1667, 0.3333, 0.1103], ["Ga", 0.3333, 0.6667, 0.1103], ["Ga", 0.3333, 0.1667, 0.1103], ["Ga", 0.5, 0.5, 0.1103], ["Ga", 0.6667, 0.8333, 0.1103], ["Ga", 0.5, 0.0, 0.1103], ["Ga", 0.6667, 0.3333, 0.1103], ["Ga", 0.8333, 0.6667, 0.1103], ["Ga", 0.8333, 0.1667, 0.1103], ["N", 0.1667, 0.6667, 0.1239], ["N", 0.3333, 1.0, 0.1239], ["N", 0.1667, 0.1667, 0.1239], ["N", 0.3333, 0.5, 0.1239], ["N", 0.5, 0.8333, 0.1239], ["N", 0.5, 0.3333, 0.1239], ["N", 0.6667, 0.6667, 0.1239], ["N", 0.8333, 1.0, 0.1239], ["N", 0.6667, 0.1667, 0.1239], ["N", 0.8333, 0.5, 0.1239], ["N", 0.0, 0.8333, 0.1239], ["N", 1.0, 0.3333, 0.1239], ["Ga", 0.1667, 0.6667, 0.1654], ["Ga", 0.3333, 1.0, 0.1654], ["Ga", 0.1667, 0.1667, 0.1654], ["Ga", 0.3333, 0.5, 0.1654], ["Ga", 0.5, 0.8333, 0.1654], ["Ga", 0.5, 0.3333, 0.1654], ["Ga", 0.6667, 0.6667, 0.1654], ["Ga", 0.8333, 1.0, 0.1654], ["Ga", 0.6667, 0.1667, 0.1654], ["Ga", 0.8333, 0.5, 0.1654], ["Ga", 0.0, 0.8333, 0.1654], ["Ga", 1.0, 0.3333, 0.1654], ["N", 0.0, 0.5, 0.179], ["N", 0.1667, 0.8333, 0.179], ["N", 0.0, 0.0, 0.179], ["N", 0.1667, 0.3333, 0.179], ["N", 0.3333, 0.6667, 0.179], ["N", 0.3333, 0.1667, 0.179], ["N", 0.5, 0.5, 0.179], ["N", 0.6667, 0.8333, 0.179], ["N", 0.5, 0.0, 0.179], ["N", 0.6667, 0.3333, 0.179], ["N", 0.8333, 0.6667, 0.179], ["N", 0.8333, 0.1667, 0.179], ["Ga", 0.0, 0.5, 0.2205], ["Ga", 0.1667, 0.8333, 0.2205], ["Ga", 0.0, 0.0, 0.2205], ["Ga", 0.1667, 0.3333, 0.2205], ["Ga", 0.3333, 0.6667, 0.2205], ["Ga", 0.3333, 0.1667, 0.2205], ["Ga", 0.5, 0.5, 0.2205], ["Ga", 0.6667, 0.8333, 0.2205], ["Ga", 0.5, 0.0, 0.2205], ["Ga", 0.6667, 0.3333, 0.2205], ["Ga", 0.8333, 0.6667, 0.2205], ["Ga", 0.8333, 0.1667, 0.2205], ["N", 0.1667, 0.6667, 0.2341], ["N", 0.3333, 1.0, 0.2341], ["N", 0.1667, 0.1667, 0.2341], ["N", 0.3333, 0.5, 0.2341], ["N", 0.5, 0.8333, 0.2341], ["N", 0.5, 0.3333, 0.2341], ["N", 0.6667, 0.6667, 0.2341], ["N", 0.8333, 1.0, 0.2341], ["N", 0.6667, 0.1667, 0.2341], ["N", 0.8333, 0.5, 0.2341], ["N", 0.0, 0.8333, 0.2341], ["N", 1.0, 0.3333, 0.2341], ["H", 0.3333, 1.0, 0.2558], ["H", 0.1667, 0.1667, 0.2558], ["H", 0.3333, 0.5, 0.2558], ["H", 0.5, 0.8333, 0.2558], ["H", 0.6667, 0.6667, 0.2558], ["H", 0.6667, 0.1667, 0.2558], ["H", 0.8333, 0.5, 0.2558], ["H", 0.0, 0.8333, 0.2558], ["H", 1.0, 0.3333, 0.2558], ["O", 0.3337, 0.8915, 0.6917], ["N", 0.7414, 0.7142, 0.8619], ["N", 0.0108, 0.1539, 0.6832], ["N", 0.9851, 0.5124, 0.6364], ["Sc", 0.3298, 0.8268, 0.9341], ["O", 0.5455, 0.6103, 0.8051], ["Sc", 0.0979, 0.083, 0.765], ["Nb", 0.0167, 0.8332, 0.6536], ["O", 0.0367, 0.8184, 0.9038], ["O", 0.6658, 0.8338, 0.9617], ["O", 0.6692, 0.3246, 0.9646], ["O", 0.8079, 0.1521, 0.6332], ["O", 0.7582, 0.1354, 0.7505], ["O", 0.9682, 0.3718, 0.7412], ["Sc", 0.8283, 0.0112, 0.6555], ["O", 0.9773, 0.3604, 0.846], ["Nb", 0.1947, 0.2198, 0.6593], ["Sc", 0.3387, 0.4501, 0.7896], ["N", 0.3497, 0.517, 0.7472], ["O", 0.3206, 0.1816, 0.635], ["O", 0.4708, 0.4619, 0.8548], ["O", 0.9709, 0.9392, 0.794], ["O", 0.3498, 0.9853, 0.9074], ["Nb", 0.3895, 0.4628, 0.8891], ["Sc", 0.1798, 0.1984, 0.9383], ["O", 0.4144, 0.0097, 0.8567], ["O", 0.1426, 0.6729, 0.8533], ["Sc", 0.9151, 0.1987, 0.8755], ["Nb", 0.5036, 0.9105, 0.7072], ["Sc", 0.7705, 0.5794, 0.7216], ["O", 0.2047, 0.7055, 0.7387], ["N", 0.0333, 0.7179, 0.6864], ["N", 0.6763, 0.0279, 0.6886], ["Sc", 0.3456, 0.0235, 0.6595], ["O", 0.1768, 0.3519, 0.6351], ["O", 0.5387, 0.4911, 0.9604], ["Sc", 0.6744, 0.1828, 0.6586], ["N", 0.0772, 0.9004, 0.8521], ["O", 0.6765, 0.8367, 0.6356], ["Nb", 0.5792, 0.9777, 0.7708], ["Sc", 0.8531, 0.6414, 0.8871], ["O", 0.936, 0.3356, 0.9088], ["N", 0.2232, 0.4692, 0.883], ["O", 0.1572, 0.0219, 0.6772], ["N", 0.2841, 0.5667, 0.8157], ["O", 0.6591, 0.8765, 0.7927], ["N", 0.4363, 0.8983, 0.799], ["O", 0.7937, 0.5008, 0.8557], ["Nb", 0.0975, 0.0278, 0.826], ["O", 0.8098, 0.1578, 0.9575], ["O", 0.3036, 0.6654, 0.9595], ["N", 0.3275, 0.3686, 0.6795], ["O", 0.3389, 0.1781, 0.9611], ["Sc", 0.2108, 0.8485, 0.8778], ["N", 0.5086, 0.7888, 0.8537], ["Nb", 0.6649, 0.681, 0.943], ["O", 0.6431, 0.1665, 0.7927], ["Sc", 0.1671, 0.5144, 0.7328], ["Sc", 0.455, 0.0919, 0.8183], ["N", 0.7776, 0.9868, 0.8879], ["O", 0.4999, 0.0337, 0.6354], ["O", 0.8838, 0.413, 0.7972], ["Sc", 0.7521, 0.76, 0.7851], ["O", 0.5989, 0.5633, 0.6971], ["O", 0.1444, 0.983, 0.7326], ["O", 0.5269, 0.9011, 0.9117], ["Nb", 0.2969, 0.5324, 0.6662], ["O", 0.0188, 0.1108, 0.8503], ["O", 0.1593, 0.8381, 0.9603], ["N", 0.5101, 0.2125, 0.6808], ["O", 0.5888, 0.3352, 0.8246], ["N", 0.004, 0.0008, 0.9589], ["N", 0.619, 0.2101, 0.9147], ["N", 0.1695, 0.3536, 0.9558], ["O", 0.4494, 0.689, 0.6896], ["N", 0.55, 0.8209, 0.7393], ["O", 0.6563, 0.3424, 0.6352], ["O", 0.845, 0.7019, 0.6343], ["Nb", 0.5428, 0.0519, 0.89], ["O", 0.9538, 0.7114, 0.7414], ["Nb", 0.5681, 0.3855, 0.6673], ["Sc", 0.9589, 0.9513, 0.8822], ["O", 0.1889, 0.2558, 0.7858], ["Nb", 0.1597, 0.5197, 0.8485], ["Nb", 0.0038, 0.0022, 0.7041], ["O", 0.9715, 0.4733, 0.9585], ["Sc", 0.6804, 0.6915, 0.6593], ["N", 0.8318, 0.6843, 0.9632], ["Nb", 0.8003, 0.3204, 0.765], ["Nb", 0.9639, 0.5074, 0.6733], ["Sc", 0.8682, 0.1854, 0.7133], ["Nb", 0.4709, 0.7496, 0.8161], ["O", 0.3253, 0.6443, 0.6348], ["N", 0.1709, 0.8647, 0.6336], ["N", 0.1467, 0.5104, 0.688], ["Sc", 0.1412, 0.5005, 0.9335], ["O", 0.7827, 0.494, 0.917], ["O", 0.7827, 0.6234, 0.8054], ["O", 0.8488, 0.3108, 0.6847], ["N", 0.8548, 0.8557, 0.6847], ["O", 0.4879, 0.0116, 0.7388], ["O", 0.0222, 0.1192, 0.9085], ["Sc", 0.8356, 0.0163, 0.9344], ["Nb", 0.6576, 0.5308, 0.8339], ["Nb", 0.1223, 0.7977, 0.7221], ["O", 0.198, 0.6931, 0.9094], ["O", 0.5341, 0.516, 0.6373], ["Nb", 0.7997, 0.3429, 0.9323], ["O", 0.9943, 0.0008, 0.6339], ["N", 0.5296, 0.6265, 0.9093], ["Sc", 0.7757, 0.33, 0.8342], ["N", 0.8123, 0.8035, 0.9173], ["O", 0.7085, 0.1682, 0.8616], ["O", 0.2763, 0.0874, 0.8097], ["O", 0.9534, 0.0677, 0.7378], ["O", 0.3611, 0.307, 0.9111], ["Nb", 0.5138, 0.641, 0.7274], ["Sc", 0.5068, 0.3007, 0.9393], ["Nb", 0.9883, 0.83, 0.9446], ["O", 0.7653, 0.4954, 0.6811], ["O", 0.6762, 0.6588, 0.7481], ["O", 0.7252, 0.409, 0.7449], ["Nb", 0.6429, 0.7937, 0.8814]]}, "structure_after_r2scan": {"lattice_angstrom": [[9.567, 5.524, 0.0], [-9.567, 5.524, 0.0], [0.0, 0.0, 47.107]], "sites_fractional": [["Ga", 0.9964, 0.5007, 0.5966], ["Ga", 0.1689, 0.836, 0.5939], ["Ga", 0.9982, 0.9997, 0.5943], ["Ga", 0.165, 0.3358, 0.5947], ["Ga", 0.3313, 0.6653, 0.5962], ["Ga", 0.3312, 0.1675, 0.5955], ["Ga", 0.5012, 0.5008, 0.5973], ["Ga", 0.6647, 0.8326, 0.5964], ["Ga", 0.4993, 0.0037, 0.5969], ["Ga", 0.6635, 0.3352, 0.5962], ["Ga", 0.8326, 0.6685, 0.5938], ["Ga", 0.8298, 0.167, 0.5951], ["N", 0.1655, 0.6657, 0.5822], ["N", 0.3353, 0.0043, 0.5814], ["N", 0.165, 0.1683, 0.5819], ["N", 0.335, 0.5003, 0.5824], ["N", 0.4983, 0.8347, 0.5835], ["N", 0.4973, 0.3345, 0.5824], ["N", 0.6644, 0.667, 0.582], ["N", 0.8304, 0.9994, 0.5819], ["N", 0.6647, 0.1696, 0.582], ["N", 0.8301, 0.5004, 0.582], ["N", 0.9996, 0.8342, 0.5808], ["N", 0.998, 0.3344, 0.5823], ["Ga", 0.1665, 0.6661, 0.5407], ["Ga", 0.3344, 0.0011, 0.5404], ["Ga", 0.1668, 0.1669, 0.5405], ["Ga", 0.3343, 0.5002, 0.5409], ["Ga", 0.4999, 0.8339, 0.5413], ["Ga", 0.4999, 0.3338, 0.5409], ["Ga", 0.6659, 0.6666, 0.5407], ["Ga", 0.8327, 0.9997, 0.5406], ["Ga", 0.666, 0.1671, 0.5408], ["Ga", 0.8328, 0.4996, 0.5406], ["Ga", 1.0, 0.8335, 0.5399], ["Ga", 0.9996, 0.3335, 0.5407], ["N", 0.0, 0.5, 0.5269], ["N", 0.1667, 0.8333, 0.5269], ["N", 0.0, 0.0, 0.5269], ["N", 0.1667, 0.3333, 0.5269], ["N", 0.3333, 0.6667, 0.5269], ["N", 0.3333, 0.1667, 0.5269], ["N", 0.5, 0.5, 0.5269], ["N", 0.6667, 0.8333, 0.5269], ["N", 0.5, 0.0, 0.5269], ["N", 0.6667, 0.3333, 0.5269], ["N", 0.8333, 0.6667, 0.5269], ["N", 0.8333, 0.1667, 0.5269], ["Ga", 0.0, 0.5, 0.4853], ["Ga", 0.1667, 0.8333, 0.4853], ["Ga", 0.0, 0.0, 0.4853], ["Ga", 0.1667, 0.3333, 0.4853], ["Ga", 0.3333, 0.6667, 0.4853], ["Ga", 0.3333, 0.1667, 0.4853], ["Ga", 0.5, 0.5, 0.4853], ["Ga", 0.6667, 0.8333, 0.4853], ["Ga", 0.5, 0.0, 0.4853], ["Ga", 0.6667, 0.3333, 0.4853], ["Ga", 0.8333, 0.6667, 0.4853], ["Ga", 0.8333, 0.1667, 0.4853], ["N", 0.1667, 0.6667, 0.4718], ["N", 0.3333, 1.0, 0.4718], ["N", 0.1667, 0.1667, 0.4718], ["N", 0.3333, 0.5, 0.4718], ["N", 0.5, 0.8333, 0.4718], ["N", 0.5, 0.3333, 0.4718], ["N", 0.6667, 0.6667, 0.4718], ["N", 0.8333, 1.0, 0.4718], ["N", 0.6667, 0.1667, 0.4718], ["N", 0.8333, 0.5, 0.4718], ["N", 0.0, 0.8333, 0.4718], ["N", 1.0, 0.3333, 0.4718], ["Ga", 0.1667, 0.6667, 0.4302], ["Ga", 0.3333, 1.0, 0.4302], ["Ga", 0.1667, 0.1667, 0.4302], ["Ga", 0.3333, 0.5, 0.4302], ["Ga", 0.5, 0.8333, 0.4302], ["Ga", 0.5, 0.3333, 0.4302], ["Ga", 0.6667, 0.6667, 0.4302], ["Ga", 0.8333, 1.0, 0.4302], ["Ga", 0.6667, 0.1667, 0.4302], ["Ga", 0.8333, 0.5, 0.4302], ["Ga", 0.0, 0.8333, 0.4302], ["Ga", 1.0, 0.3333, 0.4302], ["N", 0.0, 0.5, 0.4166], ["N", 0.1667, 0.8333, 0.4166], ["N", 0.0, 0.0, 0.4166], ["N", 0.1667, 0.3333, 0.4166], ["N", 0.3333, 0.6667, 0.4166], ["N", 0.3333, 0.1667, 0.4166], ["N", 0.5, 0.5, 0.4166], ["N", 0.6667, 0.8333, 0.4166], ["N", 0.5, 0.0, 0.4166], ["N", 0.6667, 0.3333, 0.4166], ["N", 0.8333, 0.6667, 0.4166], ["N", 0.8333, 0.1667, 0.4166], ["Ga", 0.0, 0.5, 0.3751], ["Ga", 0.1667, 0.8333, 0.3751], ["Ga", 0.0, 0.0, 0.3751], ["Ga", 0.1667, 0.3333, 0.3751], ["Ga", 0.3333, 0.6667, 0.3751], ["Ga", 0.3333, 0.1667, 0.3751], ["Ga", 0.5, 0.5, 0.3751], ["Ga", 0.6667, 0.8333, 0.3751], ["Ga", 0.5, 0.0, 0.3751], ["Ga", 0.6667, 0.3333, 0.3751], ["Ga", 0.8333, 0.6667, 0.3751], ["Ga", 0.8333, 0.1667, 0.3751], ["N", 0.1667, 0.6667, 0.3615], ["N", 0.3333, 1.0, 0.3615], ["N", 0.1667, 0.1667, 0.3615], ["N", 0.3333, 0.5, 0.3615], ["N", 0.5, 0.8333, 0.3615], ["N", 0.5, 0.3333, 0.3615], ["N", 0.6667, 0.6667, 0.3615], ["N", 0.8333, 1.0, 0.3615], ["N", 0.6667, 0.1667, 0.3615], ["N", 0.8333, 0.5, 0.3615], ["N", 0.0, 0.8333, 0.3615], ["N", 1.0, 0.3333, 0.3615], ["H", 0.3333, 1.0, 0.3398], ["H", 0.1667, 0.1667, 0.3398], ["H", 0.3333, 0.5, 0.3398], ["H", 0.5, 0.8333, 0.3398], ["H", 0.6667, 0.6667, 0.3398], ["H", 0.6667, 0.1667, 0.3398], ["H", 0.8333, 0.5, 0.3398], ["H", 0.0, 0.8333, 0.3398], ["H", 1.0, 0.3333, 0.3398], ["Ga", 0.9953, 0.4949, 0.9975], ["Ga", 0.1635, 0.828, 0.0003], ["Ga", 0.0001, 0.0002, 0.9994], ["Ga", 0.1662, 0.3371, 0.9961], ["Ga", 0.3288, 0.6616, 0.9989], ["Ga", 0.3299, 0.1665, 0.0003], ["Ga", 0.4995, 0.4954, 0.9996], ["Ga", 0.6677, 0.8338, 0.0017], ["Ga", 0.5023, 0.0021, 0.008], ["Ga", 0.6686, 0.3353, 0.0012], ["Ga", 0.831, 0.6642, 0.0018], ["Ga", 0.8339, 0.1651, 0.9974], ["N", 0.1625, 0.6615, 0.0131], ["N", 0.3316, 0.998, 0.0134], ["N", 0.1652, 0.1689, 0.0132], ["N", 0.3354, 0.5001, 0.0128], ["N", 0.4975, 0.8313, 0.0134], ["N", 0.4993, 0.3303, 0.0141], ["N", 0.663, 0.6648, 0.0144], ["N", 0.8333, 1.0, 0.0136], ["N", 0.6695, 0.1681, 0.0141], ["N", 0.8349, 0.4995, 0.0141], ["N", 0.0007, 0.8333, 0.0143], ["N", 0.9977, 0.3313, 0.0125], ["Ga", 0.1651, 0.6649, 0.0545], ["Ga", 0.3309, 0.9999, 0.0558], ["Ga", 0.1658, 0.1679, 0.0544], ["Ga", 0.333, 0.499, 0.0542], ["Ga", 0.4992, 0.8305, 0.0558], ["Ga", 0.4999, 0.3334, 0.0551], ["Ga", 0.6658, 0.6656, 0.0554], ["Ga", 0.8344, 0.0011, 0.0548], ["Ga", 0.67, 0.1692, 0.0558], ["Ga", 0.835, 0.5004, 0.0552], ["Ga", 0.9999, 0.8339, 0.0552], ["Ga", 0.0004, 0.3334, 0.0538], ["N", 0.0, 0.5, 0.0687], ["N", 0.1667, 0.8333, 0.0687], ["N", 0.0, 0.0, 0.0687], ["N", 0.1667, 0.3333, 0.0687], ["N", 0.3333, 0.6667, 0.0687], ["N", 0.3333, 0.1667, 0.0687], ["N", 0.5, 0.5, 0.0687], ["N", 0.6667, 0.8333, 0.0687], ["N", 0.5, 0.0, 0.0687], ["N", 0.6667, 0.3333, 0.0687], ["N", 0.8333, 0.6667, 0.0687], ["N", 0.8333, 0.1667, 0.0687], ["Ga", 0.0, 0.5, 0.1103], ["Ga", 0.1667, 0.8333, 0.1103], ["Ga", 0.0, 0.0, 0.1103], ["Ga", 0.1667, 0.3333, 0.1103], ["Ga", 0.3333, 0.6667, 0.1103], ["Ga", 0.3333, 0.1667, 0.1103], ["Ga", 0.5, 0.5, 0.1103], ["Ga", 0.6667, 0.8333, 0.1103], ["Ga", 0.5, 0.0, 0.1103], ["Ga", 0.6667, 0.3333, 0.1103], ["Ga", 0.8333, 0.6667, 0.1103], ["Ga", 0.8333, 0.1667, 0.1103], ["N", 0.1667, 0.6667, 0.1239], ["N", 0.3333, 1.0, 0.1239], ["N", 0.1667, 0.1667, 0.1239], ["N", 0.3333, 0.5, 0.1239], ["N", 0.5, 0.8333, 0.1239], ["N", 0.5, 0.3333, 0.1239], ["N", 0.6667, 0.6667, 0.1239], ["N", 0.8333, 1.0, 0.1239], ["N", 0.6667, 0.1667, 0.1239], ["N", 0.8333, 0.5, 0.1239], ["N", 0.0, 0.8333, 0.1239], ["N", 1.0, 0.3333, 0.1239], ["Ga", 0.1667, 0.6667, 0.1654], ["Ga", 0.3333, 1.0, 0.1654], ["Ga", 0.1667, 0.1667, 0.1654], ["Ga", 0.3333, 0.5, 0.1654], ["Ga", 0.5, 0.8333, 0.1654], ["Ga", 0.5, 0.3333, 0.1654], ["Ga", 0.6667, 0.6667, 0.1654], ["Ga", 0.8333, 1.0, 0.1654], ["Ga", 0.6667, 0.1667, 0.1654], ["Ga", 0.8333, 0.5, 0.1654], ["Ga", 0.0, 0.8333, 0.1654], ["Ga", 1.0, 0.3333, 0.1654], ["N", 0.0, 0.5, 0.179], ["N", 0.1667, 0.8333, 0.179], ["N", 0.0, 0.0, 0.179], ["N", 0.1667, 0.3333, 0.179], ["N", 0.3333, 0.6667, 0.179], ["N", 0.3333, 0.1667, 0.179], ["N", 0.5, 0.5, 0.179], ["N", 0.6667, 0.8333, 0.179], ["N", 0.5, 0.0, 0.179], ["N", 0.6667, 0.3333, 0.179], ["N", 0.8333, 0.6667, 0.179], ["N", 0.8333, 0.1667, 0.179], ["Ga", 0.0, 0.5, 0.2205], ["Ga", 0.1667, 0.8333, 0.2205], ["Ga", 0.0, 0.0, 0.2205], ["Ga", 0.1667, 0.3333, 0.2205], ["Ga", 0.3333, 0.6667, 0.2205], ["Ga", 0.3333, 0.1667, 0.2205], ["Ga", 0.5, 0.5, 0.2205], ["Ga", 0.6667, 0.8333, 0.2205], ["Ga", 0.5, 0.0, 0.2205], ["Ga", 0.6667, 0.3333, 0.2205], ["Ga", 0.8333, 0.6667, 0.2205], ["Ga", 0.8333, 0.1667, 0.2205], ["N", 0.1667, 0.6667, 0.2341], ["N", 0.3333, 1.0, 0.2341], ["N", 0.1667, 0.1667, 0.2341], ["N", 0.3333, 0.5, 0.2341], ["N", 0.5, 0.8333, 0.2341], ["N", 0.5, 0.3333, 0.2341], ["N", 0.6667, 0.6667, 0.2341], ["N", 0.8333, 1.0, 0.2341], ["N", 0.6667, 0.1667, 0.2341], ["N", 0.8333, 0.5, 0.2341], ["N", 0.0, 0.8333, 0.2341], ["N", 1.0, 0.3333, 0.2341], ["H", 0.3333, 1.0, 0.2558], ["H", 0.1667, 0.1667, 0.2558], ["H", 0.3333, 0.5, 0.2558], ["H", 0.5, 0.8333, 0.2558], ["H", 0.6667, 0.6667, 0.2558], ["H", 0.6667, 0.1667, 0.2558], ["H", 0.8333, 0.5, 0.2558], ["H", 0.0, 0.8333, 0.2558], ["H", 1.0, 0.3333, 0.2558], ["O", 0.3272, 0.8797, 0.693], ["N", 0.7388, 0.6808, 0.8581], ["N", 0.0055, 0.1402, 0.6838], ["N", 0.9726, 0.4946, 0.6359], ["Sc", 0.3507, 0.8444, 0.9366], ["O", 0.5214, 0.5857, 0.8049], ["Sc", 0.0884, 0.0584, 0.7663], ["Nb", 0.0164, 0.8219, 0.6532], ["O", 0.0547, 0.8362, 0.9057], ["O", 0.6611, 0.8268, 0.9618], ["O", 0.6749, 0.3357, 0.9625], ["O", 0.8019, 0.1416, 0.6336], ["O", 0.752, 0.1137, 0.7515], ["O", 0.9604, 0.3515, 0.7409], ["Sc", 0.8249, 0.0002, 0.6554], ["O", 0.9704, 0.3379, 0.8462], ["Nb", 0.1859, 0.2053, 0.6591], ["Sc", 0.3174, 0.433, 0.7907], ["N", 0.3383, 0.5001, 0.7479], ["O", 0.3199, 0.174, 0.6354], ["O", 0.4532, 0.4354, 0.8538], ["O", 0.9539, 0.9111, 0.7947], ["O", 0.3551, 0.9944, 0.9105], ["Nb", 0.3826, 0.4532, 0.8883], ["Sc", 0.169, 0.1932, 0.9389], ["O", 0.4079, 0.0002, 0.8592], ["O", 0.0914, 0.6394, 0.8612], ["Sc", 0.9121, 0.1787, 0.8756], ["Nb", 0.4974, 0.8937, 0.7083], ["Sc", 0.7493, 0.5467, 0.7228], ["O", 0.2001, 0.6861, 0.7376], ["N", 0.0375, 0.7069, 0.6835], ["N", 0.6678, 0.0131, 0.6892], ["Sc", 0.341, 0.0094, 0.6602], ["O", 0.1696, 0.3377, 0.6348], ["O", 0.5324, 0.4894, 0.9606], ["Sc", 0.668, 0.1726, 0.6593], ["N", 0.0526, 0.859, 0.8532], ["O", 0.6764, 0.824, 0.6359], ["Nb", 0.5724, 0.9566, 0.772], ["Sc", 0.9009, 0.6454, 0.8747], ["O", 0.9051, 0.3015, 0.9084], ["N", 0.2136, 0.4624, 0.8856], ["O", 0.1534, 0.0089, 0.6773], ["N", 0.2651, 0.5535, 0.819], ["O", 0.646, 0.8515, 0.7941], ["N", 0.43, 0.881, 0.8007], ["O", 0.7855, 0.4703, 0.8526], ["Nb", 0.0818, 0.9906, 0.8269], ["O", 0.8051, 0.1407, 0.9595], ["O", 0.3137, 0.6719, 0.9605], ["N", 0.3245, 0.3544, 0.6788], ["O", 0.3314, 0.1728, 0.9615], ["Sc", 0.2233, 0.8489, 0.8807], ["N", 0.5018, 0.7596, 0.8556], ["Nb", 0.6679, 0.6792, 0.9422], ["O", 0.6434, 0.1471, 0.7948], ["Sc", 0.1585, 0.4939, 0.7315], ["Sc", 0.4452, 0.0713, 0.8196], ["N", 0.7814, 0.9633, 0.8824], ["O", 0.495, 0.0227, 0.6357], ["O", 0.8803, 0.3928, 0.7972], ["Sc", 0.7336, 0.7311, 0.7863], ["O", 0.5853, 0.5453, 0.6974], ["O", 0.1317, 0.9563, 0.7329], ["O", 0.5698, 0.9585, 0.9182], ["Nb", 0.2916, 0.5194, 0.6657], ["O", 0.0348, 0.0984, 0.8513], ["O", 0.1596, 0.831, 0.9608], ["N", 0.5011, 0.2004, 0.6817], ["O", 0.569, 0.2963, 0.8265], ["N", 0.0051, 0.9928, 0.9591], ["N", 0.6179, 0.2528, 0.9112], ["N", 0.1726, 0.3566, 0.9567], ["O", 0.4366, 0.6732, 0.6913], ["N", 0.5481, 0.8059, 0.7401], ["O", 0.6435, 0.3263, 0.6354], ["O", 0.8445, 0.6942, 0.6335], ["Nb", 0.5477, 0.0781, 0.8927], ["O", 0.9446, 0.6744, 0.7369], ["Nb", 0.5486, 0.368, 0.6674], ["Sc", 0.9698, 0.951, 0.885], ["O", 0.1825, 0.2352, 0.7853], ["Nb", 0.1403, 0.5051, 0.8517], ["Nb", 0.9988, 0.9864, 0.7043], ["O", 0.9812, 0.4767, 0.9578], ["Sc", 0.6813, 0.6769, 0.6597], ["N", 0.8271, 0.6736, 0.9621], ["Nb", 0.7937, 0.2986, 0.7653], ["Nb", 0.9542, 0.4931, 0.6727], ["Sc", 0.8595, 0.1676, 0.7137], ["Nb", 0.4586, 0.7283, 0.818], ["O", 0.3206, 0.6345, 0.6348], ["N", 0.1717, 0.8585, 0.6332], ["N", 0.1375, 0.4916, 0.6866], ["Sc", 0.1613, 0.5115, 0.9352], ["O", 0.8519, 0.533, 0.9116], ["O", 0.7478, 0.575, 0.8024], ["O", 0.8397, 0.2979, 0.6855], ["N", 0.8513, 0.8418, 0.6842], ["O", 0.482, 0.9934, 0.7404], ["O", 0.0122, 0.1198, 0.9092], ["Sc", 0.8058, 0.0054, 0.9328], ["Nb", 0.6404, 0.4957, 0.834], ["Nb", 0.1195, 0.7783, 0.7203], ["O", 0.2359, 0.7142, 0.9095], ["O", 0.5275, 0.5097, 0.6368], ["Nb", 0.8103, 0.369, 0.9295], ["O", 0.9957, 0.9987, 0.6338], ["N", 0.5294, 0.6112, 0.9084], ["Sc", 0.7632, 0.2971, 0.8324], ["N", 0.8102, 0.8048, 0.917], ["O", 0.6991, 0.1491, 0.8634], ["O", 0.2582, 0.0508, 0.81], ["O", 0.9477, 0.0479, 0.7381], ["O", 0.3478, 0.2997, 0.9112], ["Nb", 0.5029, 0.6226, 0.7281], ["Sc", 0.4979, 0.303, 0.9398], ["Nb", 0.99, 0.825, 0.9445], ["O", 0.7561, 0.4873, 0.6805], ["O", 0.6665, 0.6387, 0.7484], ["O", 0.7073, 0.3773, 0.7455], ["Nb", 0.6537, 0.7685, 0.8787]]}, "definitions": "The barrier for holes is the channel's valence edge less the insulator's, and that for electrons is the insulator's conduction edge less the channel's. By our own rule, the glass's valence edge passes over one filled level for every 20 anions, which in oxides usually puts it 0.2 to 0.7 eV under the highest, and with nitrogen can put it further. Its conduction edge passes over up to as many empty levels that are spread over fewer than ten atoms.", "notes_on_the_results": {"known_limit": "Against 12 measured cases on GaN and SiC, ten of this method's conduction edges were within about 0.8 eV, as often high as low. MgO's was about 3 eV too low, and that of an oxide of Al and Ti 1.5 eV too high. So a change in the barrier for electrons between insulators was no better than predicting none. "}, "run_times": ["r²SCAN and HSE06 on the channel's crystal (4 atoms): 11 s on 16 vCPUs (Intel Xeon).", "melt, quench and vibrations of the glass with PET-MAD, 6 runs (104 atoms): 2,026 to 2,110 s each on 4 vCPUs (AMD EPYC).", "r²SCAN relaxation of the glass in the DFT code, 6 runs (104 atoms): 178 to 397 s each on 16 vCPUs (AMD EPYC, Intel Xeon).", "levels of the glass in the DFT code, once with HSE06 and twice with dielectric-dependent PBE0, 6 runs (104 atoms): 234 to 403 s each on 16 vCPUs (AMD EPYC, Intel Xeon).", "melt and quench of the insulator on the channel with PET-MAD, 10 runs (291 atoms): 826 to 1,740 s each on 16 vCPUs (AMD EPYC, Intel Xeon).", "r²SCAN relaxation of the stack in the DFT code, 10 runs (381 atoms): 379 to 736 s each on 16 vCPUs (AMD EPYC, Intel Xeon)."]}